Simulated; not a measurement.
{"formula": "NiGeTe", "space_group": "Pmn2_1", "property": "Bader charges", "method": {"name": "r²SCAN, with Bader's analysis of the density", "program": "our DFT code", "known_error": "In our tests on over 100 crystals, our DFT code's and VASP's mean charges of an element differed by 0.01 e in the median, and by about 0.3 e at most, in perchlorates, where our DFT code's match a calculation with all the electrons."}, "notes": ["A Bader charge is not an oxidation state: in a salt it's usually smaller, and in an alloy it also counts how the atoms share the space.", "Our own script averages the atoms' charges, and gives any maximum of the density on a bond between two like atoms of a non-metal or metalloid to those atoms.", "Electrons between the atoms, as in an electride, count as an atom's unless the density has a maximum there.", "The values leave out spin–orbit coupling."], "values": {"mean_charges_e": {"Ni": -0.13, "Ge": 0.26, "Te": -0.13}, "mean_basin_volumes_Å3": {"Ni": 13.3, "Ge": 18.5, "Te": 25.6}}, "structure": {"cell": {"a": 3.73, "b": 5.052, "c": 6.086}, "sites": [["Ni", "2a", 0, 0.236, 0], ["Ge", "2a", 0, 0.0254, 0.3535], ["Te", "2a", 0, 0.4546, 0.6282]], "relaxed_in": "r²SCAN", "starting_structure": "a calculated one from the Alexandria database"}, "ground_state": {"method": "r²SCAN", "program": "our DFT code", "energy_above_hull_meV_per_atom": 61, "magnetic_order": "none"}, "notes_on_the_results": {"notes": ["The remaining notes are on the crystal's structure and ground state.", "Another structure of this formula, one built by analogy in space group Pbca, lies 35 meV per atom below the crystal."]}, "run_times": {"this_property": ["Our DFT code, r²SCAN single point with Bader charges (6 atoms, 756 k-points): 32 s on 4 vCPUs (AMD EPYC)."]}}